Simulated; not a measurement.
{"formula": "BaMgGe", "space_group": "P4/nmm", "property": "surface energy and work function", "of": {"face": "(1 0 0)", "termination": "half a plane of BaMgGe, with BaMgGe at 2.34 Å beneath it as cut"}, "method": {"name": "r²SCAN on a slab", "program": "dft", "known_error": "In our r²SCAN tests, work functions were 0.2 eV too low on average and up to 0.7 (37 faces of 16 crystals), and five elements' mean surface energies within 21% of measurement; compounds' are untested."}, "notes": ["The surface stress is rough: in our test on one face of a metal, it went from 0.8 to 1.9 N/m with the mesh and the thickness.", "The cut leaves half of one plane on each side, and a face that ends in a whole plane can have very different values.", "The slab is bare and stoichiometric. A learned potential (PET-OMat) chose its cut and starting positions, from which r²SCAN relaxed it, with its middle held. A reconstruction may have been missed, and no other thickness was tried."], "caution": "The crystal's structure or ground state is in some doubt; see the notes after the results.", "values": {"surface_energy_J_per_m2": 0.91, "work_function_eV": 2.47, "tensile_surface_stress_averaged_over_directions_N_per_m": 0.6, "outer_atoms_move_out_from_slab_middle_A": {"Mg": -0.21, "Ba": -0.04, "Ge": -0.27}}, "structure": {"origin_choice": 2, "cell": {"a": 4.675, "c": 7.899}, "sites": [["Ba", "2c", 0.25, 0.25, 0.3379], ["Mg", "2a", 0.75, 0.25, 0], ["Ge", "2c", 0.25, 0.25, 0.795]], "relaxed_in": "r²SCAN", "starting_structure": "a measured one from the Crystallography Open Database", "slab": {"atoms": 36, "thickness_A": 14.0, "surface_cell": {"a": 4.68, "b": 15.8, "gamma": 90.0}}}, "ground_state": {"method": "r²SCAN", "program": "dft", "energy_above_hull_meV_per_atom": 0, "magnetic_order": "none"}, "notes_on_the_results": {"notes": ["The cut breaks 10.8 Ba–Ge (3.47 Å), 10.8 Ba–Mg (3.55 Å), 5.4 Ba–Ba (4.18 Å), 5.4 Mg–Ge (2.84 Å) and 5.4 Mg–Mg (3.31 Å) bonds per nm², for the two new faces together.", "Another cut of this face gives 0.81 J/m².", "The remaining notes are on the crystal's structure and ground state.", "Learned potentials relaxed some other structures of this formula and put them higher, and DFT didn't calculate them, so one may still be lower."]}, "run_times": {"this_property": ["The learned potential PET-OMat, first guess at the structure, which DFT may not use (6 atoms): 12 s on 4 vCPUs (AMD EPYC).", "The learned potential PET-OMat, screening and relaxations of candidate slabs, 3 runs (at most 112 atoms): from 30 s (1 face) to 84 s (12 faces) on 16 vCPUs (Intel Xeon), summing to 2.6 min.", "r²SCAN relaxation in a fixed cell, 4 runs (cell with vacuum): from 14 s (12 atoms, 64 k-points, 3 steps) to 79 s (36 atoms, 24 k-points, 5 steps) on 16 vCPUs (AMD EPYC), summing to 2.3 min.", "r²SCAN single point, 4 runs: from 32 s (6 atoms, 1,296 k-points) to 66 s (6 atoms, 1,224 k-points) on 4 vCPUs (AMD EPYC), summing to 3.0 min.", "r²SCAN single point, 4 runs: from 18 s (18 atoms, 84 k-points, cell with vacuum) to 81 s (36 atoms, 48 k-points, cell with vacuum) on 16 vCPUs (AMD EPYC), summing to 2.4 min.", "Together these used 2.2 vCPU-hours.", "These runs were for 4 cuts of its faces together."]}}